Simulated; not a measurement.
{"formula": "ScAu2", "space_group": "I4/mmm", "property": "relaxed structure and ground state", "method": {"name": "r²SCAN+rVV10", "program": "dft", "spin_orbit_shift_from": {"band gap": "r²SCAN+rVV10+SOC", "formation energy": "r²SCAN+rVV10+SOC"}, "in_general": "The crystal is relaxed with density functional theory in a plane-wave PAW code, using r²SCAN+rVV10, with spin. That is r²SCAN, a meta-GGA functional, with the nonlocal rVV10 term for dispersion forces. DFT starts from a learned potential's guess (PET-MAD or PET-OMat) where that lies near the starting structure, and from the starting structure too where the guess goes far. A few collinear magnetic orders are tried wherever a moment survives, and the relaxation keeps the starting symmetry unless such an order lowers it. All this is at 0 K, for perfectly ordered crystals, without zero-point energy, spin–orbit coupling or a Hubbard U."}, "values": {"volume_Å3_per_atom": 18.05, "density_g_per_cm3": 13.46, "formation_energy_eV_per_atom": -0.869, "cohesive_energy_eV_per_atom": 4.82, "band_gap_eV": 0.0, "formation_energy_with_spin_orbit_eV_per_atom": -0.889, "band_gap_with_spin_orbit_eV": 0.0, "magnetic_order": "none"}, "structure": {"cell": {"a": 3.522, "c": 8.729}, "sites": [["Sc", "2a", 0, 0, 0], ["Au", "4e", 0, 0, 0.3366]], "relaxed_in": "r²SCAN+rVV10", "starting_structure": "a calculated one from the Materials Project", "before_relaxation": {"space_group": "I4/mmm", "cell": {"a": 3.544, "c": 8.777}, "sites": [["Sc", "2a", 0, 0, 0], ["Au", "4e", 0, 0, 0.3369]]}}, "notes_on_the_results": {"notes": ["Relaxed ScAu₂: space group I4/mmm, 3 atoms in the primitive cell, 18.05 Å³ per atom, 13.46 g/cm³", "Neighbours: Sc has 10 Au (8 at 2.87 and 2 at 2.94 Å) and 4 Sc at 3.52 Å. Au has 5 Au (1 at 2.85 and 4 at 2.91 Å) and 5 Sc (4 at 2.87 and 1 at 2.94 Å).", "Formation energy: −0.869 eV per atom, from hcp Sc (space group P6_3/mmc, ferromagnetic in r²SCAN+rVV10, unlike the real metal; the moments lower it by about 40 meV per atom) and fcc Au (space group Fm-3m).", "Magnetism: no moments. No lower state came from starting with parallel spins.", "Band gap (r²SCAN+rVV10): none, so it is a metal. The density of states at the Fermi level, averaged over about 0.1 eV, is 0.33 per eV per atom.", "In r²SCAN+rVV10 it is a metal with spin–orbit coupling and without it. The coupling hardly changes the density of states at the Fermi level.", "In r²SCAN+rVV10 the coupling lowers the formation energy by 0.020 eV per atom, to −0.889."]}, "run_times": {"this_calculation": ["r²SCAN+rVV10 single point, 4 runs (3 atoms): from 3 s (576 k-points, light settings) to 6 s (576 k-points, spin-polarised, light settings) on 4 vCPUs (AMD EPYC), summing to 17 s.", "r²SCAN+rVV10 relaxation (3 atoms, 864 k-points, 5 steps): 6 s on 4 vCPUs (AMD EPYC).", "r²SCAN+rVV10 relaxation (3 atoms, 4,000 k-points, 4 steps): 8 s on 16 vCPUs (Intel Xeon).", "r²SCAN+rVV10 single point with band energies (3 atoms, 864 k-points, bands at 348 k-points): 11 s on 4 vCPUs (AMD EPYC).", "r²SCAN+rVV10 single point with density of states (3 atoms, 3,087 k-points): 8 s on 4 vCPUs (AMD EPYC).", "r²SCAN+rVV10+SOC single point with density of states (3 atoms, 3,087 k-points): 18 s on 16 vCPUs (Intel Xeon).", "Together these used 9.7 vCPU-minutes."]}}